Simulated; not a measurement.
{"formula": "MnS2", "space_group": "Pa-3", "property": "the elastic constants, and the bulk, shear and Young's moduli", "method": {"name": "small strains, starting from the crystal as relaxed in r²SCAN+D3", "program": "our DFT code", "run_in": "r²SCAN+D3", "as_run": ["Our DFT code strained the relaxed crystal, in r²SCAN+D3."], "in_general": "The cell is strained slightly along each independent direction, its atoms are relaxed, and the elastic constants are read from the stresses, in the ground state's own method and magnetic order. The moduli are Hill's means for a dense polycrystal at 0 K. They say how a perfect crystal gives at first, and nothing of when it yields or breaks. Our DFT code, VASP or ABINIT gives the forces and stresses, and our own scripts fit the constants to them. Outside our DFT code they also relax the atoms, and they correct VASP's stress for its cutoff."}, "notes": ["Our DFT code strained the relaxed crystal, in r²SCAN+D3."], "caution": "Some of these results are doubtful; see the notes after them.", "values": {"bulk_modulus_in_GPa": 68, "shear_modulus_in_GPa": 41, "Young's_modulus_in_GPa": 103}, "structure": {"cell": {"a": 6.01}, "sites": [["Mn", "4a", 0, 0, 0], ["S", "8c", 0.3998, 0.3998, 0.3998]], "relaxed_in": "r²SCAN+D3", "starting_structure": "a measured one from the Crystallography Open Database"}, "notes_on_the_results": {"notes": ["Elastic constants in GPa (atoms relaxed under strains of about 1%, averaged over magnetic domains): C₁₁ = 129, C₁₂ = 37.5, C₄₄ = 38.5.", "A polycrystal, by Hill's mean: bulk modulus 68.0 GPa, shear modulus 41.3 GPa, Young's modulus 103 GPa, Poisson's ratio 0.25."], "on_the_method": {"caveats": ["D3's coefficients change steeply with this crystal's size, which may have given it a false cell, energy, modulus or magnetic order."]}}, "run_times": {"this_calculation": ["Our DFT code, r²SCAN+D3 relaxation in a fixed cell for the elastic constants, 7 runs (24 atoms, 144 k-points, spin-polarised): from 55 s (2 steps) to 5.2 min (5 steps) on 16 vCPUs, summing to 23 min."]}}